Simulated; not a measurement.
{"formula": "TiW3", "space_group": "P4/mmm", "property": "relaxed structure and formation energy", "method": {"name": "r²SCAN", "program": "dft", "known_error": "On alloys and other crystals with few anions or none in our tests, it missed measured formation enthalpies by 0.05 eV per atom and volumes by 1.5% on average. Its competing phases and elements may have used one too. Put on one zero, their energies agreed within 0.13 meV per atom in nine of ten, but about one magnetic run in fifty ended in another state."}, "notes": ["A learned potential took the relaxation's first steps, and DFT finished it. No distortion of lower symmetry was looked for, except any that an order of spins or orbitals brings, so the crystal may be unstable against one.", "The values with spin–orbit coupling rest on a further run, with no atom moved. All the others leave it out.", "The hull is built from a list of measured and predicted phases of these elements, in the same method. Most of those were relaxed by a learned potential and then loosely by DFT, which in a few left the potential's cell as it was.", "In our tests the cohesive energies of 22 transition metals missed by 0.4 eV per atom on average, and a compound carries its elements' errors in proportion.", "The states at the Fermi level are averaged over about 0.1 eV.", "A label such as W1 counts that element's sites, in the structure's order.", "The formation energy is relative to ω-Ti (lower in r²SCAN than its usual form) and bcc W."], "values": {"formation_energy_eV_per_atom": -0.021, "energy_above_hull_meV_per_atom": 59, "cohesive_energy_eV_per_atom": 7.17, "band_gap_eV": 0.0, "states_at_fermi_level_per_eV_per_atom": 0.85, "unenhanced_sommerfeld_coefficient_mJ_per_K2_per_mol_of_atoms": 2.0, "density_g_per_cm3": 15.77, "volume_Å3_per_atom": 15.78, "magnetic_order": "none", "formation_energy_with_spin_orbit_eV_per_atom": -0.011, "band_gap_with_spin_orbit_eV": 0.0, "states_at_fermi_level_with_spin_orbit_per_eV_per_atom": 0.88, "dimensions_of_bonding": 3, "is_polar": false, "nearest_neighbours_Å": {"Ti–W": 2.74, "W–W": 2.74}, "neighbours": {"Ti": "12 W (8 at 2.74 and 4 at 3.17 Å) and 2 Ti at 3.15 Å", "W1": "10 W (8 at 2.74 and 2 at 3.15 Å) and 4 Ti at 3.17 Å", "W2": "4 Ti at 2.74 Å and 10 W (4 at 2.74, 2 at 3.15 and 4 at 3.17 Å)"}, "lowest_mixture_of_other_formulas": [{"formula": "TiW4", "space_group": "R-3m", "share_of_atoms": 0.938, "formation_energy_eV_per_atom": -0.085, "structure_is_from": "our own calculations"}, {"formula": "Ti", "share_of_atoms": 0.062}], "energy_above_that_mixture_meV_per_atom": 59}, "structure": {"cell": {"a": 4.479, "c": 3.147}, "sites": [["Ti", "1a", 0, 0, 0], ["W", "1c", 0.5, 0.5, 0], ["W", "2e", 0, 0.5, 0.5]], "relaxed_in": "r²SCAN", "before_relaxation": {"source": "a calculated one from the Alexandria database", "space_group": "P4/mmm", "cell": {"a": 4.499, "c": 3.162}, "sites": [["Ti", "1a", 0, 0, 0], ["W", "1c", 0.5, 0.5, 0], ["W", "2e", 0, 0.5, 0.5]]}}, "notes_on_the_results": {"notes": ["Another structure of this formula, one built by analogy with a form of TiMo₃, in space group Immm, lies 36 meV per atom below the crystal. That structure has a formation energy of −0.057 eV per atom and 15.8 Å³ per atom, and is listed with 4 atoms in its primitive cell. On its own mesh of k-points, that structure's gap is zero in r²SCAN.", "No lower state came from starting with parallel or opposed spins."]}, "run_times": {"relaxation_and_ground_state": ["The learned potential PET-MAD, first guess at the structure, which DFT may not use (4 atoms): 10 s on 4 vCPUs (AMD EPYC).", "r²SCAN single point, 15 runs: from 4 s (4 atoms, 512 k-points, light settings) to 14 s (8 atoms, 256 k-points, spin-polarised, light settings) on 4 vCPUs (AMD EPYC), summing to 2.0 min.", "r²SCAN relaxation (4 atoms, 588 k-points, 5 steps): 8 s on 4 vCPUs (AMD EPYC).", "r²SCAN relaxation (4 atoms, 3,328 k-points, 5 steps): 9 s on 16 vCPUs (AMD EPYC).", "r²SCAN single point with band energies (4 atoms, 648 k-points, bands at 312 k-points): 7 s on 4 vCPUs (AMD EPYC).", "r²SCAN single point with density of states (4 atoms, 2,662 k-points): 10 s on 4 vCPUs (AMD EPYC).", "r²SCAN+SOC single point with density of states (4 atoms, 2,662 k-points): 16 s on 16 vCPUs (AMD EPYC).", "Together these used 17 vCPU-minutes."]}}